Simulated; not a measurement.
{"formula": "SrPdBr4", "space_group": "I-4m2", "property": "Bader charges", "method": {"name": "r²SCAN+rVV10, with Bader's analysis of the density", "program": "our DFT code", "known_error": "In our tests on over 100 crystals, our DFT code's and VASP's mean charges of an element differed by 0.01 e in the median, and by about 0.3 e at most, in perchlorates, where our DFT code's match a calculation with all the electrons."}, "notes": ["A Bader charge is not an oxidation state: in a salt it's usually smaller, and in an alloy it also counts how the atoms share the space.", "Our own script averages the atoms' charges, and gives any maximum of the density on a bond between two like atoms of a non-metal or metalloid to those atoms.", "The remaining notes are on the crystal's structure and ground state.", "In our tests on compounds of Rh, Ir, Pd, Pt or Au with oxygen or a halogen, the gap in r²SCAN+rVV10 was typically 30 to 50% narrower than HSE06's, which may itself be too wide."], "values": {"mean_charges_e": {"Sr": 1.62, "Pd": 0.44, "Br": -0.51}, "mean_basin_volumes_Å3": {"Sr": 19.4, "Pd": 23.9, "Br": 36.4}}, "structure": {"cell": {"a": 7.159, "c": 7.584}, "sites": [["Sr", "2a", 0, 0, 0], ["Pd", "2c", 0, 0.5, 0.25], ["Br", "8h", 0.2416, 0.7416, 0.25]], "relaxed_in": "r²SCAN+rVV10", "starting_structure": "a calculated one from the Alexandria database"}, "ground_state": {"method": "r²SCAN+rVV10", "program": "our DFT code", "energy_above_hull_meV_per_atom": 78, "magnetic_order": "none"}, "notes_on_the_results": {"notes": ["The basins leave out 3% of the cell, where the density is under 0.001 electrons per bohr³."]}, "run_times": {"this_property": ["Our DFT code, r²SCAN+rVV10 single point with Bader charges (6 atoms, 192 k-points): 18 s on 4 vCPUs (Intel Xeon)."]}}